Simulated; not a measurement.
{"formula": "Li4YSbO6", "space_group": "C2", "property": "relaxed structure and formation energy", "method": {"name": "r²SCAN", "program": "dft", "known_error": "On oxides and halides in our tests, it missed measured formation enthalpies by 0.07 eV per atom and volumes by 1% on average. Its competing phases and elements may have used any of our builds. Put on one zero, their energies agreed within 0.13 meV per atom in nine of ten, but about one magnetic run in fifty ended in another state."}, "notes": ["A learned potential took the relaxation's first steps, and DFT finished it. No distortion of lower symmetry was looked for, except any that an order of spins or orbitals brings, so the crystal may be unstable against one.", "The values with spin–orbit coupling rest on a further run, with no atom moved. All the others leave it out.", "The hull is built from a list of measured and predicted phases of these elements, in the same method. Most of those were relaxed by a learned potential and then loosely by DFT, which in a few left the potential's cell as it was.", "In our tests the cohesive energies of 22 transition metals missed by 0.4 eV per atom on average, and a compound carries its elements' errors in proportion.", "A label such as Li1 counts that element's sites, in the structure's order.", "The formation energy is relative to bcc Li, hcp Y (ferromagnetic in r²SCAN, unlike the real metal; the moments lower that metal by about 40 meV per Y atom), rhombohedral Sb and O₂ molecules.", "Our list of phases has no other structure of this formula, so none was compared.", "The gap in r²SCAN is typically 20 to 30% too narrow, by our tests."], "structure": {"cell": {"a": 5.394, "b": 9.614, "c": 5.199, "beta": 107.83}, "sites": [["Li", "2a", 0, 0, 0], ["Li", "2a", 0, 0.2812, 0], ["Li", "2a", 0, 0.6787, 0], ["Li", "2b", 0, 0.8153, 0.5], ["Y", "2b", 0, 0.4788, 0.5], ["Sb", "2b", 0, 0.1477, 0.5], ["O", "4c", 0.2158, 0, 0.734], ["O", "4c", 0.2202, 0.2964, 0.734], ["O", "4c", 0.2335, 0.1485, 0.2665]], "relaxed_in": "r²SCAN", "before_relaxation": {"source": "a calculated one from the Open Quantum Materials Database", "space_group": "C2", "cell": {"a": 5.412, "b": 9.524, "c": 5.213, "beta": 108.95}, "sites": [["Li", "2a", 0, 0, 0], ["Li", "2a", 0, 0.2973, 0], ["Li", "2a", 0, 0.6823, 0], ["Li", "2b", 0, 0.8262, 0.5], ["Y", "2b", 0, 0.4913, 0.5], ["Sb", "2b", 0, 0.1596, 0.5], ["O", "4c", 0.2217, 0.0092, 0.7393], ["O", "4c", 0.2276, 0.3099, 0.74], ["O", "4c", 0.232, 0.1617, 0.2664]]}}, "values": {"formation_energy_eV_per_atom": -2.369, "energy_above_hull_meV_per_atom": 45, "cohesive_energy_eV_per_atom": 4.87, "band_gap_eV": 4.17, "gap_is_direct": false, "least_direct_gap_eV": 4.27, "density_g_per_cm3": 4.33, "volume_Å3_per_atom": 10.7, "magnetic_order": "none", "formation_energy_with_spin_orbit_eV_per_atom": -2.366, "band_gap_with_spin_orbit_eV": 4.17, "least_direct_gap_with_spin_orbit_eV": 4.27, "dimensions_of_bonding": 3, "is_polar": true, "nearest_neighbours_Å": {"Sb–O": 2.0, "Li–O": 2.02, "Y–O": 2.24}, "neighbours": {"Li1": "6 O (2 at 2.06, 2 at 2.12 and 2 at 2.60 Å) [LiO₆ octahedron, uneven bonds, angles 82 to 95°]", "Li2": "6 O (2 at 2.02, 2 at 2.09 and 2 at 2.72 Å) and 1 Li at 2.70 Å [LiO₆ octahedron, uneven bonds, angles 79 to 101°]", "Li3": "6 O (2 at 2.05, 2 at 2.30 and 2 at 2.43 Å, the nearest two 113° apart) [LiO₆ octahedron, uneven bonds, angles 78 to 113°]", "Li4": "6 O (2 at 2.22, 2 at 2.25 and 2 at 2.26 Å) [LiO₆ octahedron, angles 77 to 98°]", "Y": "6 O (2 at 2.24, 2 at 2.25 and 2 at 2.26 Å) [YO₆ octahedron, angles 78 to 97°]", "Sb": "6 O (4 at 2.00 and 2 at 2.01 Å) [SbO₆ octahedron]", "O1": "1 Sb at 2.00 Å, 4 Li at 2.06 to 2.72 Å and 1 Y at 2.24 Å", "O2": "1 Sb at 2.01 Å, 4 Li (3 at 2.05 to 2.22 and 1 at 2.60 Å) and 1 Y at 2.25 Å", "O3": "1 Sb at 2.00 Å, 4 Li at 2.02 to 2.30 Å and 1 Y at 2.26 Å"}, "shortest_distances_of_other_pairs_Å": {"Li–Sb": 2.9, "Li–Y": 3.12, "Y–Sb": 3.15}, "lowest_mixture_of_other_formulas": [{"formula": "Li5SbO5", "space_group": "C2/m", "share_of_atoms": 0.458, "formation_energy_eV_per_atom": -2.038, "structure_is_from": "the Materials Project"}, {"formula": "Li3SbO4", "space_group": "P2/c", "share_of_atoms": 0.333, "formation_energy_eV_per_atom": -2.022, "structure_is_from": "the Materials Project"}, {"formula": "Y2O3", "space_group": "Ia-3", "share_of_atoms": 0.208, "formation_energy_eV_per_atom": -3.871, "structure_is_from": "the Materials Project"}], "energy_above_that_mixture_meV_per_atom": 45}, "notes_on_the_results": {"notes": ["Through their 6 O, Li1 to Li3 each share edges with 8 Li, 2 Y and 2 Sb, and corners with 2 Li (Li–O–Li 172°), 2 Y and 2 Sb. Through its 6 O, Li4 shares edges with 6 Li, 3 Y and 3 Sb, and corners with 6 Li (Li–O–Li 172°). Through its 6 O, Y shares edges with 9 Li and 3 Sb, and corners with 6 Li. Through its 6 O, Sb shares edges with 9 Li and 3 Y, and corners with 6 Li.", "No moments survive from a start with parallel spins.", "The band gap is indirect, from the zone-boundary point k = (0, 1, 0) to Γ. The least direct gap lies at Γ. Here k is in the reciprocal axes of the conventional cell."]}, "run_times": {"relaxation_and_ground_state": ["The learned potential PET-MAD, first guess at the structure, which DFT may not use (12 atoms): 15 s on 4 vCPUs (Intel Xeon).", "r²SCAN single point, 3 runs (12 atoms): from 8 s (48 k-points) to 22 s (288 k-points) on 4 vCPUs (Intel Xeon), summing to 42 s.", "r²SCAN relaxation (12 atoms, 80 k-points, 5 steps): 18 s on 4 vCPUs (Intel Xeon).", "r²SCAN single point with band energies (12 atoms, 80 k-points, bands at 146 k-points): 11 s on 16 vCPUs (Intel Xeon).", "r²SCAN single point with band energies (12 atoms, 80 k-points, bands at 10 k-points): 9 s on 4 vCPUs (Intel Xeon).", "r²SCAN+SOC single point with band energies (12 atoms, 48 k-points, bands at 12 k-points): 8 s on 16 vCPUs (Intel Xeon).", "Together these used 11 vCPU-minutes."]}}